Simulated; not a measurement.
{"series": "Capture at the (0/-1) level of N_O in bixbyite In₂O₃, alone and with a neighbouring defect", "what_changes": "the neighbour", "about": "These values are gathered from the members' own records, and the series may have further members that aren't given here. A pair of members is compared in the methods that have both. The methods disagree on it if two put it in opposite orders, each by more than any stated margin, and it's otherwise too close to tell if one is within that margin. Signs are counted likewise. A percentage is null where the mean size is within the margin. Agreement between methods doesn't show that they're right.", "quantities": [{"quantity": "the level above the valence band, in eV", "methods_and_checks": ["DFT, in supercells of 120 to 224 sites, with the screened hybrid HSE06, r²SCAN with 1/ε∞ of exact exchange (DD-r²SCAN), the middle-range hybrid HISS and plain r²SCAN. Each has its own band edges and its own curves, along the line between the two charges' minima. A small v is a vacancy. HSE06's levels passed their lab check, missing 55 measured ones, mostly in Si, Ge and GaN, by 0.13 eV on average (10% of the gap), while HISS's and r²SCAN's failed it. HSE06's differences within a host missed by 0.14 eV, nearly their own mean size, its only three in oxides were about 0.4 eV too shallow, and no gate oxide or silicon nitride was checked."], "members": [{"member": "N_O", "HSE06": 1.92, "DD-r²SCAN": 2.54, "HISS": 2.54, "r²SCAN": 1.28}, {"member": "Al_In–N_O", "note": "It lies on site 1 of In's 2 kinds (6 O at a mean 2.18 Å in the crystal). Its own record has further notes.", "HSE06": 2.15, "DD-r²SCAN": 2.77, "HISS": 2.77, "r²SCAN": 1.5}, {"member": "N_O–Zn_In", "note": "It lies on site 2 of In's 2 kinds (6 O at a mean 2.19 Å in the crystal). 0 is never the stable charge. Its own record has further notes.", "HSE06": 1.97, "DD-r²SCAN": 2.16, "HISS": 2.33, "r²SCAN": 1.07}, {"member": "Ga_In–N_O", "note": "It lies on site 2 of In's 2 kinds (6 O at a mean 2.19 Å in the crystal). Its own record has further notes.", "HSE06": 2.09, "DD-r²SCAN": 2.71, "HISS": 2.71, "r²SCAN": 1.45}], "agreement": {"margin": 0.03, "all methods": {"on_each_member's_sign": {"agree": 4, "disagree": 0}, "on_each_pair's_order": {"agree": 5, "disagree": 1}}, "DD-r²SCAN against HSE06": {"on_each_member's_sign": {"agree": 4, "disagree": 0}, "on_each_pair's_order": {"agree": 5, "disagree": 1}, "mean_difference": 0.513, "mean_absolute_difference_as_percent_of_the_mean_size": 25.2, "mean_absolute_difference_in_changes_between_members_as_percent_of_their_mean_size": 159.3}, "HISS against HSE06": {"on_each_member's_sign": {"agree": 4, "disagree": 0}, "on_each_pair's_order": {"agree": 5, "disagree": 1}, "mean_difference": 0.555, "mean_absolute_difference_as_percent_of_the_mean_size": 27.3, "mean_absolute_difference_in_changes_between_members_as_percent_of_their_mean_size": 96.3}, "r²SCAN against HSE06": {"on_each_member's_sign": {"agree": 4, "disagree": 0}, "on_each_pair's_order": {"agree": 5, "disagree": 1}, "mean_difference": -0.707, "mean_absolute_difference_as_percent_of_the_mean_size": 34.8, "mean_absolute_difference_in_changes_between_members_as_percent_of_their_mean_size": 97.5}}}, {"quantity": "the mean of the two charges' relaxation energies, in eV", "methods_and_checks": ["DFT, in supercells of 120 to 224 sites, with the screened hybrid HSE06, r²SCAN with 1/ε∞ of exact exchange (DD-r²SCAN), the middle-range hybrid HISS and plain r²SCAN. Each has its own band edges and its own curves, along the line between the two charges' minima. A small v is a vacancy. These missed their lab check: 20 in HSE06, mostly in GaN, were too large by 0.17 eV on average (53% of their mean), as an offset and not a factor, though changes within a host were good to 28%."], "members": [{"member": "N_O", "HSE06": 1.02, "DD-r²SCAN": 1.11, "HISS": 1.22}, {"member": "Al_In–N_O", "note": "It lies on site 1 of In's 2 kinds (6 O at a mean 2.18 Å in the crystal). Its own record has further notes.", "HISS": 1.25, "r²SCAN": 0.87}, {"member": "N_O–Zn_In", "note": "It lies on site 2 of In's 2 kinds (6 O at a mean 2.19 Å in the crystal). 0 is never the stable charge. Its own record has further notes. HSE06's, DD-r²SCAN's, HISS's and r²SCAN's rest on an extended curve.", "DD-r²SCAN": 2.97, "HISS": 3.33}, {"member": "Ga_In–N_O", "note": "It lies on site 2 of In's 2 kinds (6 O at a mean 2.19 Å in the crystal). Its own record has further notes.", "HSE06": 1.03, "HISS": 1.24, "r²SCAN": 0.85}]}, {"quantity": "the classical barrier to capturing an electron, in eV, where the level is in the gap and the curves give one under 2.5", "methods_and_checks": ["DFT, in supercells of 120 to 224 sites, with the screened hybrid HSE06, r²SCAN with 1/ε∞ of exact exchange (DD-r²SCAN), the middle-range hybrid HISS and plain r²SCAN. Each has its own band edges and its own curves, along the line between the two charges' minima. A small v is a vacancy. These missed their lab check: half of 16 in HSE06 were 0.12 to 2.3 eV where the measured activation energy is under 0.09, so a high one doesn't show that the real capture is slow."], "members": [{"member": "N_O", "HSE06": 0.04, "DD-r²SCAN": 0.01, "HISS": 0.02, "r²SCAN": 0.07}, {"member": "Al_In–N_O", "note": "It lies on site 1 of In's 2 kinds (6 O at a mean 2.18 Å in the crystal). Its own record has further notes.", "HSE06": 0.09, "DD-r²SCAN": 0.04, "HISS": 0.05}, {"member": "N_O–Zn_In", "note": "It lies on site 2 of In's 2 kinds (6 O at a mean 2.19 Å in the crystal). 0 is never the stable charge. Its own record has further notes. HSE06's rests on an extended curve."}, {"member": "Ga_In–N_O", "note": "It lies on site 2 of In's 2 kinds (6 O at a mean 2.19 Å in the crystal). Its own record has further notes.", "HSE06": 0.08, "DD-r²SCAN": 0.03, "HISS": 0.04}]}, {"quantity": "the classical barrier to capturing a hole, in eV, where the level is in the gap and the curves give one under 2.5", "methods_and_checks": ["DFT, in supercells of 120 to 224 sites, with the screened hybrid HSE06, r²SCAN with 1/ε∞ of exact exchange (DD-r²SCAN), the middle-range hybrid HISS and plain r²SCAN. Each has its own band edges and its own curves, along the line between the two charges' minima. A small v is a vacancy. These missed their lab check: half of 16 in HSE06 were 0.12 to 2.3 eV where the measured activation energy is under 0.09, so a high one doesn't show that the real capture is slow."], "members": [{"member": "N_O", "note": "r²SCAN's rests on an extended curve."}, {"member": "Al_In–N_O", "note": "It lies on site 1 of In's 2 kinds (6 O at a mean 2.18 Å in the crystal). Its own record has further notes. HSE06's and DD-r²SCAN's rest on an extended curve."}, {"member": "N_O–Zn_In", "note": "It lies on site 2 of In's 2 kinds (6 O at a mean 2.19 Å in the crystal). 0 is never the stable charge. Its own record has further notes.", "HSE06": 0.0, "DD-r²SCAN": 0.04, "HISS": 0.0, "r²SCAN": 0.04}, {"member": "Ga_In–N_O", "note": "It lies on site 2 of In's 2 kinds (6 O at a mean 2.19 Å in the crystal). Its own record has further notes."}]}]}